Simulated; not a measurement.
{"formula": "YSc3Al4", "space_group": "Pmma", "property": "plasma frequency and Fermi velocity", "method": {"name": "r²SCAN", "program": "The DFT code and BoltzTraP2 26.3.1", "known_error": "In our tests on 28 metals, its plasma frequencies missed the measured ones by 13% in the median and were mostly too high, most of all in the magnets Fe and FeSn, at 1.7 and 2.6 times the measured."}, "notes": ["BoltzTraP2 interpolated the bands from 1911 irreducible k-points. The sums over the Fermi surface are at 300 K, without spin–orbit coupling. The plasma frequency is Drude's, unscreened. All electrons are taken to have one mean free path λ, which isn't calculated. Correlations that make electrons heavier are left out."], "values": {"plasma_frequency_eV": 2.83, "rms_fermi_velocity_1e5_m_per_s": 3.35, "resistivity_times_mean_free_path_1e-16_ohm_m2": 22.4, "lowest_plasma_frequency_eV": 2.69, "highest_plasma_frequency_eV": 3.06, "resistivity_times_mean_free_path_along_best_axis_1e-16_ohm_m2": 20.7, "resistivity_times_mean_free_path_along_worst_axis_1e-16_ohm_m2": 24.7}, "structure": {"cell": {"a": 9.815, "b": 6.426, "c": 5.149}, "sites": [["Y", "2a", 0, 0, 0], ["Sc", "2b", 0, 0.5, 0], ["Sc", "2e", 0.25, 0, 0.4022], ["Sc", "2f", 0.25, 0.5, 0.3731], ["Al", "4h", 0, 0.2669, 0.5], ["Al", "4k", 0.25, 0.2678, 0.8648]], "relaxed_in": "r²SCAN", "starting_structure": "a calculated one from the Alexandria database"}, "ground_state": {"method": "r²SCAN", "program": "dft", "energy_above_hull_meV_per_atom": 32, "magnetic_order": "none"}, "notes_on_the_results": {"notes": ["The plasma frequency is 3.06 eV along b, 2.74 along c and 2.69 along a, with a root mean square of 2.83. On their own k-mesh, these sums have 0.55 states per eV and atom at the Fermi level.", "The resistivity times λ is 20.7 × 10⁻¹⁶ Ω m² along b, 22.1 along c and 24.7 along a, with a harmonic mean of 22.4."]}, "run_times": {"this_property": ["r²SCAN single point with band energies, 10 runs (16 atoms, 144 k-points): from 11 s (bands at 54 k-points) to 42 s (bands at 955 k-points) on 16 vCPUs, summing to 4.1 min.", "BoltzTraP2, band interpolation and Boltzmann transport, 5 runs (16 atoms): from 3 s (8 bands, 54 irreducible k-points) to 18 s (8 bands, 1,911 irreducible k-points) on 4 vCPUs (AMD EPYC), summing to 33 s.", "Together these used 68 vCPU-minutes."]}}